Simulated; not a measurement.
{"material": "amorphous MgAl₂O₄", "defect": "interstitial H", "method": "These results are calculated by density functional theory, in the hybrid HSE06 unless a key names another functional. The film is modelled by 6 periodic cells, with no surface, which were chosen from 8 for a low energy and a wide gap. First the learned potential PET-MAD-S 1.6 quenched them from the melt at about 60 K/ps, with springs to keep hot anions from pairing. r²SCAN then aged each by keeping whichever of over 100 local disturbances lowered it, and r²SCAN+rVV10 relaxed it to zero stress. Plain r²SCAN then relaxed its atoms once more. Each site is a random hollow of a cell. The film only relaxes about the defect, and isn't melted or annealed with it, so an impurity that was there during growth may be bonded otherwise. The search can move the defect by a bond or more, and to another place at each charge. Our plane-wave PAW DFT code relaxed each charge at fixed volume and spin, first in r²SCAN (500 eV) from distorted starts and from the neighbouring charges' structures, and then in HSE06 (450 eV) from the best of those, at the k-point (¼, ¼, ¼), with Γ too for the band edges. Spin–orbit coupling and zero-point motion are left out. Charged cells have Kumagai and Oba's correction, and vertical levels that of Gake et al., both in our own code, with the film's dielectric constants from perturbation theory in r²SCAN, at Γ in one to three of its cells.", "known_error": "In our tests, mostly on vacancies, H and main-group guests in oxides and nitrides, a site's thermodynamic level in HSE06 moved by 0.05 eV in VASP at the same structures (root mean square), by 0.2 in a cell four times as large, and by 0.2 with 60% more starts, which moved a mean of six sites by 0.1. Most hardly moved, and a few by 1 eV or more. Those starts moved HSE06's vertical levels by 0.4 eV, and formation energies in both HSE06 and r²SCAN by 0.2, apart from two sites in Si₃N₄. Where we compared them, HSE06's gaps of such cells lay from about 1.5 eV under measured ones (SiO₂ and AlN) to about 1 over (Nb₂O₅), so whether a level near an edge is in a real film's gap isn't settled.", "check_against_measurements": "In HSE06, eleven vertical levels in amorphous oxides were 0.9 eV from measured absorption, photoemission and detrapping energies (root mean square), which misses our bar of 0.6, though an absorption also has the attraction that these leave out. The error in a change was 1.2 eV, against 2.1 for predicting none. HSE06's thermodynamic levels in two silicate glasses failed against redox potentials in melts: under 80% of pairs were in order, and changes were worse than predicting none. A melt compensates each charge and these cells don't, and the errors follow the defect's charge, by about 1 eV for each unit.", "definitions": "A level is the Fermi level at which two relaxed charges are equal in energy, whatever barrier lies between them. A vertical level keeps the atoms of its first charge, and has no attraction between electron and hole. Each method's edges are its own highest filled and lowest empty levels of the same cell with nothing added. They can be tail states, and they and the film's own traps can lie on the miscoordinated atoms that a fast quench leaves. U is the level at which a charge gains an electron less that at which it loses one. It is given only at sites where every carrier is on or beside the defect, so its mean needn't be the difference of the mean levels. A carrier counts as spread if under about half of it lies in a sphere of 15 atoms' volume. So small a cell can't hold a shallow, hydrogen-like state. A state with no unpaired electron is spin-restricted. Each method has its own state of each charge, which is the lowest that it found, except that one with a spread carrier has to be 0.7 eV lower to count, and one with a carrier trapped elsewhere 0.5 eV. Charges that weren't tried can be lower, as the film itself can trap further carriers. A bond is any contact within 0.45 Å of the covalent radii's sum that no third atom bridges at over 80°. Formation energies have the Fermi level at the method's own valence edge, and exchange atoms with H₂ molecules. They leave out what the glass itself gained, where undoing the defect shows a gain. An atom's spin or share is that in its Voronoi cell.", "charges_tried": ["+1", "0", "−1"], "site": "6 of 6", "place_angstrom": [5.2, 8.43, 8.0], "the_host_cells_atoms_by_number_of_bonds_in_r2scan": {"Al": {"4": 23, "5": 6, "6": 1}, "Mg": {"4": 3, "5": 10, "6": 2}, "O": {"2": 1, "3": 36, "4": 23}}, "structure_before_relaxing_made_from_the_r2scan_host": {"lattice_angstrom": [[10.777, 0.455, 0.009], [0.46, 10.719, 0.26], [0.009, 0.255, 10.437]], "positions_angstrom": {"Al1": [5.58, 5.84, 9.17], "Al2": [3.42, 5.68, 2.55], "Al3": [3.19, 7.6, 10.4], "Al4": [10.91, 7.43, 4.45], "Al5": [8.45, 6.9, 9.33], "Al6": [9.54, 1.16, 0.2], "Al7": [2.92, 4.73, 9.94], "Al8": [7.82, 10.44, 2.09], "Al9": [3.44, 0.63, 5.79], "Al10": [1.06, 5.34, 6.93], "Al11": [5.1, 0.59, 8.4], "Al12": [5.46, 10.96, 3.28], "Al13": [1.21, 2.28, 7.05], "Al14": [6.69, 5.85, 2.71], "Al15": [5.14, 2.85, 4.36], "Al16": [1.05, 9.65, 5.52], "Al17": [4.01, 3.77, 7.15], "Al18": [10.53, 1.83, 4.26], "Al19": [8.96, 7.82, 1.98], "Al20": [1.14, 8.8, 1.33], "Al21": [8.56, 9.92, 9.48], "Al22": [2.88, 5.2, 4.97], "Al23": [10.39, 8.37, 7.39], "Al24": [2.62, 1.91, 9.52], "Al25": [9.21, 4.4, 7.42], "Al26": [1.63, 0.43, 1.91], "Al27": [6.62, 8.29, 3.85], "Al28": [11.25, 3.87, 10.9], "Al29": [7.09, 1.99, 6.51], "Al30": [5.28, 3.91, 1.31], "Mg31": [6.42, 8.4, 0.44], "Mg32": [6.76, 9.64, 7.0], "Mg33": [8.61, 10.13, 4.85], "Mg34": [3.24, 8.6, 4.04], "Mg35": [9.54, 4.7, 3.35], "Mg36": [6.44, 4.97, 5.8], "Mg37": [7.59, 2.41, 3.0], "Mg38": [1.14, 10.15, 9.04], "Mg39": [9.51, 1.0, 7.07], "Mg40": [8.37, 6.99, 5.31], "Mg41": [8.75, 4.52, 0.59], "Mg42": [4.3, 10.02, 1.06], "Mg43": [0.45, 5.89, 0.9], "Mg44": [6.89, 3.56, 8.7], "Mg45": [2.75, 2.63, 2.42], "O46": [10.46, 10.87, 4.7], "O47": [2.54, 9.39, 2.22], "O48": [1.3, 1.29, 8.51], "O49": [1.77, 8.66, 10.11], "O50": [1.33, 8.23, 4.53], "O51": [3.48, 6.61, 4.06], "O52": [3.31, 3.4, 8.81], "O53": [2.79, 4.26, 3.44], "O54": [5.02, 10.57, 7.17], "O55": [6.17, 4.46, 10.26], "O56": [7.74, 4.51, 2.29], "O57": [11.22, 9.96, 7.28], "O58": [10.61, 4.61, 1.73], "O59": [6.79, 0.56, 3.42], "O60": [9.0, 8.45, 8.53], "O61": [0.23, 3.79, 7.29], "O62": [2.77, 5.04, 6.8], "O63": [7.05, 7.43, 2.1], "O64": [9.5, 6.68, 3.57], "O65": [8.37, 9.09, 3.19], "O66": [1.2, 4.74, 10.0], "O67": [4.53, 8.32, 0.25], "O68": [2.71, 10.2, 5.5], "O69": [9.26, 2.89, 3.88], "O70": [8.2, 11.1, 6.63], "O71": [6.72, 2.97, 5.14], "O72": [2.91, 2.23, 6.52], "O73": [7.25, 8.64, 5.49], "O74": [3.59, 3.76, 0.94], "O75": [3.87, 0.73, 9.61], "O76": [3.85, 6.18, 9.47], "O77": [6.9, 10.19, 9.01], "O78": [8.41, 9.19, 0.7], "O79": [9.37, 0.44, 9.09], "O80": [1.0, 5.57, 5.15], "O81": [8.39, 5.31, 6.21], "O82": [0.62, 10.52, 1.11], "O83": [8.37, 2.8, 7.48], "O84": [9.88, 8.12, 5.76], "O85": [5.13, 9.24, 3.8], "O86": [0.14, 1.45, 6.0], "O87": [4.4, 1.28, 4.47], "O88": [6.14, 10.24, 1.61], "O89": [1.12, 1.51, 3.17], "O90": [9.79, 3.11, 10.33], "O91": [4.51, 4.16, 5.38], "O92": [5.55, 2.85, 2.65], "O93": [8.17, 1.18, 1.26], "O94": [6.62, 6.41, 4.37], "O95": [2.45, 6.37, 1.26], "O96": [9.14, 6.56, 0.51], "O97": [6.7, 7.16, 9.39], "O98": [1.72, 1.91, 0.62], "O99": [0.48, 6.57, 7.94], "O100": [3.46, 0.77, 2.1], "O101": [5.12, 5.5, 2.06], "O102": [5.79, 2.13, 7.78], "O103": [8.58, 5.16, 8.91], "O104": [5.59, 4.83, 7.69], "O105": [10.78, 8.09, 1.86], "H106": [5.2, 8.43, 8.0]}}, "gap_in_hse06_ev": 5.0, "gap_in_r2scan_ev": 3.91, "levels": [{"charges": "+1/0", "above_valence_edge_in_hse06_ev": 4.78, "below_conduction_edge_in_hse06_ev": 0.23, "above_valence_edge_in_r2scan_ev": 3.78}, {"charges": "0/−1", "above_valence_edge_in_hse06_ev": 1.52, "below_conduction_edge_in_hse06_ev": 3.49, "above_valence_edge_in_r2scan_ev": 0.64}, {"charges": "+1/−1", "above_valence_edge_in_hse06_ev": 3.15, "below_conduction_edge_in_hse06_ev": 1.86, "above_valence_edge_in_r2scan_ev": 2.21}], "u_by_charge_in_hse06_ev": {"0": -3.26}, "states_in_hse06": [{"charge": "+1", "unpaired_electrons": 0, "carriers": "on or beside the defect", "lowest_of_the_charges_tried_at_fermi_levels": "below 3.15 eV", "formation_energy_in_hse06_ev": -2.99, "formation_energy_in_r2scan_ev": -2.07, "correction_included_in_hse06_ev": 0.21, "bonds_of_the_added_H": "O at 0.97 Å", "unpaired_electrons_tried_in_either_method": [0], "starts": {"HSE06": 1, "r²SCAN": 34}, "largest_force_ev_per_angstrom": 0.021, "relaxed_positions_of_atoms_that_moved_over_0.15_angstrom": {"Al2": [3.48, 5.53, 2.52], "Al12": [5.54, 11.48, 3.07], "Al15": [4.83, 3.07, 4.26], "Al29": [6.99, 2.05, 6.34], "Mg34": [3.13, 8.49, 3.94], "Mg35": [9.69, 4.66, 3.25], "Mg37": [7.58, 2.48, 3.15], "Mg41": [8.4, 4.42, 0.44], "Mg45": [2.26, 2.87, 2.4], "O53": [3.18, 4.03, 3.62], "O58": [11.2, 4.54, 1.98], "O71": [6.58, 3.05, 4.97], "O74": [3.49, 3.95, 1.06], "O85": [5.11, 9.05, 3.94], "O90": [9.74, 3.2, 10.47], "O91": [4.55, 4.27, 5.55], "O92": [5.51, 2.64, 2.54], "O96": [9.19, 6.41, 0.56], "O101": [5.22, 5.34, 2.18], "O102": [5.66, 2.2, 7.62], "H106": [5.17, 9.28, 4.88]}}, {"charge": "0", "unpaired_electrons": 1, "carriers": "on or beside the defect", "formation_energy_in_hse06_ev": 1.79, "formation_energy_in_r2scan_ev": 1.71, "bonds_of_the_added_H": "O at 0.98 Å", "atoms_with_most_spin": [{"atom": "Al1", "spin": 0.45, "from_the_added_atom_angstrom": 2.9, "bonds": "O at 1.79, O at 1.81, O at 1.81 Å"}, {"atom": "H106", "spin": 0.22}], "unpaired_electrons_tried_in_either_method": [1], "starts": {"HSE06": 1, "r²SCAN": 26}, "largest_force_ev_per_angstrom": 0.032, "relaxed_positions_of_atoms_that_moved_over_0.15_angstrom": {"Al1": [5.32, 6.53, 8.46], "Al4": [10.88, 7.55, 4.24], "Al10": [0.94, 5.33, 6.73], "Al23": [10.26, 8.4, 7.28], "Al27": [6.56, 8.22, 3.71], "Al30": [5.35, 3.76, 1.23], "Mg32": [6.81, 9.69, 7.16], "Mg41": [8.41, 4.24, 0.46], "Mg44": [6.74, 3.71, 8.64], "O49": [1.64, 8.64, 10.2], "O50": [1.36, 8.23, 4.69], "O55": [6.58, 3.85, 10.48], "O58": [10.88, 4.62, 1.88], "O62": [2.66, 5.07, 6.65], "O65": [8.23, 9.0, 3.31], "O73": [6.96, 8.42, 5.69], "O74": [3.66, 3.76, 0.81], "O76": [3.73, 6.33, 9.31], "O80": [0.91, 5.61, 4.95], "O84": [9.71, 8.29, 5.61], "O93": [8.24, 1.11, 1.39], "O99": [0.22, 6.5, 7.72], "O101": [5.2, 5.4, 1.96], "O104": [5.47, 4.91, 7.66], "O105": [10.83, 8.09, 2.19], "H106": [6.18, 7.92, 6.0]}}, {"charge": "−1", "unpaired_electrons": 0, "lowest_of_the_charges_tried_at_fermi_levels": "above 3.15 eV", "formation_energy_in_hse06_ev": 3.31, "formation_energy_in_r2scan_ev": 2.35, "correction_included_in_hse06_ev": 0.15, "bonds_of_the_added_H": "Al at 1.63, Mg at 2.17 Å", "unpaired_electrons_tried_in_either_method": [0], "starts": {"HSE06": 1, "r²SCAN": 24}, "largest_force_ev_per_angstrom": 0.014, "relaxed_positions_of_atoms_that_moved_over_0.15_angstrom": {"Al1": [5.34, 6.55, 8.48], "Mg32": [6.52, 9.44, 7.04], "Mg41": [8.46, 4.34, 0.52], "Mg44": [6.8, 3.76, 8.66], "O55": [6.62, 3.93, 10.51], "O58": [10.84, 4.63, 1.88], "O76": [3.77, 6.32, 9.32], "O102": [5.69, 2.26, 7.68], "H106": [5.24, 7.71, 7.33]}}]}